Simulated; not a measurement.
{"formula": "MnTiSe3", "space_group": "C2/m", "property": "refractive index and optical absorption", "method": {"name": "r²SCAN by independent particles, moved to HSE06's gap, without excitons, local fields, phonons or spin–orbit coupling", "program": "dft", "known_error": "Our tests don't cover a spectrum that fails its checks."}, "notes": ["Optical spectrum by independent particles, in the DFT code with r²SCAN, without excitons, local fields, phonons or spin–orbit coupling. Every transition is moved up by 0.50 eV, which makes the least direct gap 0.58 eV, as in HSE06. That is also its band gap.", "HSE06 can hold up moments and open a false gap in a compound that is really a metal, as many with one d electron or a mixed valence are.", "The remaining notes are on the crystal's structure and ground state.", "r²SCAN can choose the wrong magnetic order, or give one to a crystal that really has none."], "caution": "Some of these results are doubtful; see the notes after them.", "structure": {"cell": {"a": 6.392, "b": 11.482, "c": 6.46, "beta": 109.53}, "sites": [["Mn", "4g", 0, 0.1615, 0], ["Ti", "4h", 0, 0.339, 0.5], ["Se", "4i", 0.2663, 0, 0.2569], ["Se", "8j", 0.2486, 0.3189, 0.2598]], "relaxed_in": "r²SCAN", "starting_structure": "a calculated one from the Alexandria database"}, "values": {"refractive_index_at_589_nm": null, "onset_of_direct_absorption_at_1_per_μm_eV": null}, "ground_state": {"method": "r²SCAN", "program": "dft", "energy_above_hull_meV_per_atom": 105, "magnetic_order": "antiferromagnetic", "kind_of_order_is_decided_in_this_method": false}, "notes_on_the_results": {"notes": ["The unshifted direct gap is under 0.15 eV. The dipoles grow as one over that gap, and a shift doesn't shrink them, so the absorption near the edge can be far too high. So none of the figures in these notes is given as a value.", "The transition across r²SCAN's least direct gap is forbidden or nearly so: its Kane energy 2|p|²/m is under 0.01 eV. The first one at that point whose mean Kane energy is 1 eV or more lies 2.25 eV higher.", "Averaged over polarisations, absorption reaches 1 per μm (10⁴ cm⁻¹) at 0.78 eV, which is 0.20 eV above the band gap of 0.58 eV, and 10 per μm at 1.14 eV. At 589 nm (2.10 eV) it is 34 per μm.", "Some polarisation reaches 1 per μm at 0.76 eV, and at 0.95 eV all of them do, a spread of 0.19 eV. The first polarisation lies at 18° from a and the last along b, 90° apart.", "Up to 8 eV, the mean ε₂, smoothed by 0.1 eV, has peaks of 15 at 1.7 eV and 13 at 3.2 eV.", "With the ions held, the mean permittivity is 15.37 in the static limit, for a long-wave index of 3.92 and a birefringence of 0.225. At 589 nm the mean refractive index is 3.40 (3.33 nearly perpendicular to the bc plane, 3.36 along b and 3.51 at 9° from c), with a birefringence of 0.175. That photon's energy lies above the direct gap, so the index there is the real part of a complex one, and can change fast with the wavelength. The mean index doesn't rise from 656 nm to 486, where it is 3.55 and 3.41, so it has no Abbe number.", "Sunlight (AM1.5G) offers 63.2 mA/cm² above the band gap of 0.58 eV, of which a film 500 nm thick on a mirror, with no reflection at its front, absorbs 56.8. With only the radiative loss of a perfect absorber with that gap, the film's efficiency would be 16.3%.", "The shift exceeds the gap that it corrects, so the strength of the absorption near the edge is uncertain. In a magnet one shift for all transitions is crude, and those within an ion's own shell, which colour many such crystals, are missing.", "The remaining notes are on the crystal's structure and ground state.", "The magnetic order is undecided, since the lowest states are too close to rank with confidence.", "Calculated moments can open a gap as narrow as this crystal's in one that is really a metal, as r²SCAN's do in TaSe₂, though a real gap may also be wider."]}, "run_times": {"this_property": ["HSE06 single point with band energies, 2 runs (20 atoms, 24 k-points, spin-polarised): 1.9 min (bands at 6 k-points) and 2.1 min (bands at 5 k-points) on 32 vCPUs.", "PBEsol+U single point (20 atoms, 9 k-points, spin-polarised): 17 s on 4 vCPUs (Intel Xeon).", "HSE06 single point (20 atoms, 24 k-points, spin-polarised): 69 s on 16 vCPUs (AMD EPYC).", "r²SCAN single point with independent-particle optics (20 atoms, 256 k-points, 274 bands, k·p interpolation between the k-points, spin-polarised): 4.1 min on 16 vCPUs (AMD EPYC).", "r²SCAN single point with independent-particle optics (20 atoms, 256 k-points, 1 k-point for the optics, 65 empty bands, spin-polarised): 98 s on 16 vCPUs (AMD EPYC).", "Together these used 4.0 vCPU-hours."]}}